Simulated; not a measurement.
{"property": "binding of a point defect to a dislocation", "host": "Si", "host_structure": "diamond-cubic", "dislocation": "perfect screw dislocation", "burgers_vector": "1/2⟨110⟩, 3.85 Å long", "line": "⟨110⟩", "form": "glide set, reconstructed with a double period, which in r²SCAN lies 0.08 eV/Å above the lowest form found", "defect": "interstitial Ge", "series": ["Interstitials at the perfect screw dislocation (glide set) in Si, by defect", "Interstitial Ge at the dislocations of Si, by dislocation", "Interstitial Ge at the perfect screw dislocation (glide set) in diamond-cubic elements, by host"], "definition": "The defect's energy in the perfect crystal less that at its best place found at the core, each over the same cell without it, so that a positive value means attraction. The defect is defined by the atoms added and removed, and may take any shape. The main value has the Fermi level at the middle of each method's own gap, and on each side the charge that HSE06 makes stable there, among those found. The cores' own bands keep their filling.", "cell": "A periodic cell of 576 atoms, 15.4 Å long along the line, has two straight dislocations of opposite sign. Each lies 19 Å from the nearest other, and the cell was strained to cancel its mean stress, except along the line. They were begun undissociated, and the cell is too small for widely split partials. One dislocation takes the defect.", "method": "Plane-wave PAW DFT in our DFT code, at 0 K, with no vibrations or spin–orbit coupling. Every run has a cutoff of 330 eV (the middle of its fade, and below the program's default for many elements) and Gaussian smearing of 0.01 eV. r²SCAN relaxed the structures, at its own lattice. The values in HSE06 and a dielectric-dependent r²SCAN hybrid (8.5% exact exchange, which is 1/ε∞ in r²SCAN) are single points on those. Each supercell's energy follows our DFT code's search for lower electronic states, magnetic ones included. The reference is a perfect supercell of 576 atoms with the same length along the line. Forces are under 0.02 eV/Å, at the k-point (¼, ¼, ¼). Charged cells have Kumagai and Oba's correction, with r²SCAN's static permittivity (a mean of 11.7), and the two cells are aligned by the potential at the atoms farthest from the cores. A charge counts only where our own test finds its carriers bound to the defect, and not spread through the cell or along a core. A carrier that only a hybrid's own relaxation would trap is missed.", "search": "At the core the learned potential PET-MAD made 96 relaxations, from unlike hollows and other places and from random leaps. At each charge of the main search another learned potential relaxed 76 starts. In 112 more in all, the interstitial had changed places with a near atom. DFT relaxed 12 structures: the lowest of those, and at other charges its own lowest. The perfect crystal was searched likewise, with 27 in DFT.", "known_errors": "This kind of calculation missed its small check against measurements. In Si, r²SCAN binds neutral O 44% and neutral B 90% more strongly than measured, and neutral Au 53% more weakly, though measurements average over sites. A weaker check of sites, mostly against images of nitride alloys, passed with 9 of 10: in eight cases in GaN, AlN and diamond (four from one experiment) r²SCAN puts the solute on the observed side of the core, as its size alone would, and in GaN it picks the dislocation that gathers more Al, but not the one that gathers more Mg. Binding energies in other hosts, and the charge levels, are unchecked. In 15 repeats, a cell with 1.8 times the atoms changed r²SCAN's binding by 0.025 eV (3%) on average, and by up to 0.08 eV (20%) for a charged dopant in GaAs. In 5, a longer line changed it by 0.016 eV (1%) on average. In 29 random cases, two searches from different seeds, one twice as wide and neither with exchanges of atoms, gave main values within 0.05 eV in 25. For a vacancy and an interstitial in SiC they differed by 0.6 and 0.7 eV (19 and 66%). In 6 cases the energy at some charge differed by over 0.1 eV, so the other charges and the levels are less sure. On 67 bindings in 14 semiconductors, r²SCAN in VASP differed by 0.024 eV (2%) on average, and at most by 0.18 eV (43%), for Cu in InP. That leaves out five in which VASP ended in another spin state, and those in which it gave no value. In 58 tests of r²SCAN, PBEsol and RPBE on small cells, these settings gave forces within 0.5% of those at 600 eV with the default cores.", "charge": {"at_the_core": 0, "in_the_perfect_crystal": 2}, "binding_energy_eV": {"r²SCAN": 2.74, "HSE06": 2.72, "dielectric-dependent r²SCAN hybrid": 2.8}, "agreement": "All find attraction. They span 0.08 eV, or 3% of their mean size.", "by_charge": {"+2": {"r²SCAN at the core": "not calculated", "r²SCAN in the perfect crystal": "5 Si at 2.40–2.81 Å, 0.0 μB"}, "+1": {"r²SCAN at the core": "not calculated", "r²SCAN in the perfect crystal": "4 Si at 2.39–2.43 Å, 1.0 μB"}, "0": {"r²SCAN at the core": "3 Si at 2.35–2.68 Å, 0.0 μB", "r²SCAN in the perfect crystal": "7 Si at 2.37–2.89 Å, 0.0 μB", "binding_eV": {"r²SCAN": 2.84, "HSE06": 2.82}}, "−1": {"r²SCAN at the core": "4 Si at 2.39–2.89 Å, 1.0 μB", "r²SCAN in the perfect crystal": "5 Si at 2.33–2.83 Å, 1.0 μB", "binding_eV": {"r²SCAN": 3.13, "HSE06": 3.17}}, "−2": {"r²SCAN at the core": "4 Si at 2.39–2.79 Å, 0.0 μB, but not stable while the clean core is neutral, so the core itself may hold these carriers", "r²SCAN in the perfect crystal": "4 Si at 2.39–2.40 Å, 0.0 μB, and metastable, as freeing carriers to a band gains 0.23 eV"}}, "charge_levels": {"about": "Transitions between the charges that count, in eV above the perfect crystal's valence edge, so with no shallow, hydrogen-like ones. HSE06 has only the charges that r²SCAN makes stable, or nearly so, in or near its gap, at the core or in the crystal. The core's are given only within the window in which the clean core stays neutral, as judged by the clean array's bands and by opening a bond to trap two carriers.", "r²SCAN": {"crystal's_gap": 0.77, "in_the_perfect_crystal": {"+2/0": 0.44}, "window": [0.21, 0.57], "at_the_core": {"0/−1": 0.52}, "binding_eV_with_the_Fermi_level_at_the_window's_ends": [2.38, 2.89]}, "HSE06": {"crystal's_gap": 1.15, "in_the_perfect_crystal": {"+2/0": 0.63}, "window": [0.22, 0.95], "at_the_core": {"0/−1": 0.81}, "binding_eV_with_the_Fermi_level_at_the_window's_ends": [2.01, 2.96]}}, "by_place": {"about": "r²SCAN's binding at each unlike place that it relaxed, with the charge 0 there and in the perfect crystal.", "columns": ["x from the core's middle (Å)", "y", "the clean site's volume (% over the crystal's)", "nearest atoms", "binding (eV)"], "rows": [[-0.3, -0.7, 3.8, "3 Si at 2.35–2.68 Å", 2.84], [1.8, -3.6, 0.8, "4 Si at 2.37–2.54 Å", 2.64], [2.7, 2.6, 2.1, "4 Si at 2.33–2.53 Å", 2.63]]}, "structures_in_r²SCAN": {"about": "Of the main states. Atoms are given in Å from the guest, with z along the line, and at the core y normal to {111}. The crystal's nearest neighbours are 2.36 Å apart. An interstitial's clean site is the six nearest atoms of the clean cell. A Löwdin charge depends on its basis, and suits only a comparison of the two places.", "clean_core": {"period_ang": 7.7, "in_7.70_ang_of_line": {"rings_of_3_4_5_or_7_atoms": {"5": 4, "7": 8}, "atoms_without_their_four_usual_neighbours": {}}, "shortest_and_longest_bonds_ang": {"Si–Si": [2.29, 2.52]}, "least_and_greatest_bond_angle_deg": [92, 126]}, "at_the_core": {"ang_from_the_core's_middle": 0.8, "clean_site's_Voronoi_volume_percent_over_the_crystal's": 3.8, "electron's_potential_energy_at_the_clean_site_over_the_far_atoms'_eV": -0.12, "nearest_atoms": "3 Si at 2.35–2.68 Å", "host_atoms_that_moved_over_0.3_bonds": 0, "Lowdin_charge_e": 0.01, "moment_added_to_the_cell_muB": 0.0, "atoms": ["Ge 0.00 0.00 0.00", "Si -0.57 1.32 1.86", "Si -0.42 1.30 -1.94", "Si 0.98 -1.96 1.54", "Si -2.55 0.31 -1.62", "Si 1.13 0.17 2.87", "Si -1.21 -2.81 0.95", "Si 1.16 0.08 -3.03", "Si -2.36 -2.02 -1.09", "Si 1.00 -2.17 -2.43", "Si -2.62 0.32 2.27", "Si 2.08 -2.86 -0.37", "Si 3.09 0.99 -1.84", "Si -3.67 1.13 0.26", "Si -0.34 3.58 1.49", "Si 3.20 1.04 2.26", "Si 4.14 0.22 0.17", "Si -2.39 -2.01 2.76"]}, "in_the_perfect_crystal": {"nearest_atoms": "5 Si at 2.40–2.81 Å", "host_atoms_that_moved_over_0.3_bonds": 1, "Lowdin_charge_e": -0.04, "moment_added_to_the_cell_muB": 0.0, "charge_correction_eV": 0.24, "atoms": ["Ge 0.00 0.00 0.00", "Si 1.12 -0.87 -1.93", "Si -0.03 2.39 0.06", "Si -2.33 -0.82 -0.01", "Si 1.18 -0.82 2.01", "Si -1.14 -1.63 1.99", "Si -0.03 -0.04 -3.81", "Si -1.15 3.11 -1.88", "Si 2.21 3.11 0.06", "Si 3.32 -0.04 -1.88", "Si 1.09 -3.21 -1.88", "Si -1.15 3.12 1.99", "Si -3.43 -0.01 -1.95", "Si 3.41 -0.02 1.99", "Si -0.01 -0.02 3.96", "Si -3.42 -0.02 1.99", "Si -2.29 -3.24 0.03", "Si 1.12 -3.24 1.99"]}}, "run_times": ["r²SCAN relaxation of the host alone in the dipole's cell, with a search for lower electronic states, in our DFT code (576 atoms): 301 s on 32 vCPUs (AMD EPYC).", "a search of a defect's sites and shapes, with the learned potential PET-MAD, 2 runs (576 atoms): 376 to 494 s each on 16 vCPUs (AMD EPYC, Intel Xeon).", "r²SCAN relaxation of the defect in the dipole's cell, with a search for lower electronic states, in our DFT code, 12 runs (577 atoms): 35 to 68 s each on one H100.", "relaxations with a learned potential, and not DFT, 16 runs (577 atoms): 4 to 22 s each on one shared H100.", "HSE06 single point of the defect in the dipole's cell, with a search for lower electronic states, in our DFT code, 3 runs (577 atoms): 47 to 58 s each on one H100.", "HSE06 single point of the host alone in the dipole's cell, with a search for lower electronic states, in our DFT code (576 atoms): 44 s on one H200.", "r²SCAN relaxation of carriers that the clean core traps, in the dipole's cell, with a search for lower electronic states, in our DFT code, 2 runs (576 atoms): 362 to 719 s each on 32 vCPUs (AMD EPYC).", "dielectric-dependent r²SCAN hybrid single point of the defect in the dipole's cell, with a search for lower electronic states, in our DFT code (577 atoms): 62 s on one H100.", "dielectric-dependent r²SCAN hybrid single point of the host alone in the dipole's cell, with a search for lower electronic states, in our DFT code (576 atoms): 59 s on one H200.", "r²SCAN relaxation of the host alone in the perfect supercell, with a search for lower electronic states, in our DFT code (576 atoms): 321 s on 32 vCPUs (AMD EPYC).", "r²SCAN relaxation of the defect in the perfect supercell, with a search for lower electronic states, in our DFT code, 27 runs (577 atoms): 28 to 135 s each on one H100.", "HSE06 single point of the defect in the perfect supercell, with a search for lower electronic states, in our DFT code, 5 runs (577 atoms): 47 to 461 s each on one H100.", "HSE06 single point of the host alone in the perfect supercell, with a search for lower electronic states, in our DFT code (576 atoms): 47 s on one H100.", "dielectric-dependent r²SCAN hybrid single point of the defect in the perfect supercell, with a search for lower electronic states, in our DFT code (577 atoms): 61 s on one H100.", "dielectric-dependent r²SCAN hybrid single point of the host alone in the perfect supercell, with a search for lower electronic states, in our DFT code (576 atoms): 56 s on one H200."]}